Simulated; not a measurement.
{"formula": "Rh4Pd5Ge4", "space_group": "I4/m", "property": "optical response and colour of a metal", "method": {"name": "r²SCAN", "program": "dft", "known_error": "In our tests on 21 metals, its reflectance near 633 nm missed the measured one by 4 percentage points in the median, but by 19 to 28 in copper, TiN and AuAl₂, and in an earlier test by 38 in VN."}, "notes": ["The spectrum is that of independent particles, without local fields or spin–orbit coupling. The free electrons' damping isn't calculated, but taken as 0.1 eV. The transitions between bands are smeared by 0.1 eV, and their lifetimes, which would smooth peaks and dips, are left out.", "A reflectance is a flat surface's at normal incidence, and the colour is that of its mirror reflection in daylight. They and ε are means over polarisations. The film is free-standing and has that mean ε, and the sunlight is AM1.5G. The sphere is far smaller than the wavelength, and a value for a range is a mean over photon energy.", "The lowest plasmon is taken as the first energy at which ε₁ rises through zero with an ε₂ under 2, or under 5 if that zero is sharp. The strongest peak of energy loss can lie far higher. Over 8 eV ε₁ often grazes zero, so the plasmon can be many eV wide, and another zero could have counted. Its energy hasn't been tested against measurement."], "values": {"unscreened_plasma_energy_of_free_electrons_eV": 3.27, "least_unscreened_plasma_energy_over_polarisations_eV": 2.95, "polarisation_of_plasmon_and_onset": "along c", "lowest_plasmon_eV": 16.11, "interband_onset_eV": null, "reflectance_percent": {"450 nm": 50, "550 nm": 53, "633 nm": 54, "650 nm": 54}, "permittivity_at_633_nm": {"ε1": -0.99, "ε2": 19}, "interband_ε2": {"0.5 eV": 100, "0.75 eV": 55, "1 eV": 38, "1.25 eV": 28, "1.5 eV": 24, "2 eV": 19, "3 eV": 14, "5 eV": 7.7}, "plasmonic_quality_−ε1/ε2_at_633_nm": 0.05, "colour_CIELAB": {"L*": 78, "a*": 0, "b*": 3, "C*": 3}, "sunlight_absorbed_by_an_opaque_piece_percent": 41, "daylight_through_a_10_nm_film_percent": 25, "width_of_hyperbolic_range_eV": 0.0, "absorption_of_a_small_sphere_in_water_um2_per_um3": {"400 to 700 nm": 16, "700 to 1350 nm": 5.4}, "mean_interband_ε2_from_800_to_2500_nm": 44}, "structure": {"cell": {"a": 9.819, "c": 3.953}, "sites": [["Rh", "8h", 0.1086, 0.406, 0], ["Pd", "2a", 0, 0, 0], ["Pd", "8h", 0.3114, 0.6146, 0], ["Ge", "8h", 0.0842, 0.7535, 0]], "relaxed_in": "r²SCAN", "starting_structure": "a calculated one from the Alexandria database"}, "ground_state": {"method": "r²SCAN", "program": "dft", "energy_above_hull_meV_per_atom": 66, "magnetic_order": "none"}, "notes_on_the_results": {"notes": ["The free electrons' plasma energy is 3.27 eV (2.9 across c and 3.8 along c). The plasmon is given for light polarised along c, where the crystal conducts best. That polarisation's ε₁ first rises through zero at 1.93 eV, but with an ε₂ of 19 that is too damped to count as a plasmon. The lowest zero that is sharp, or has little loss, is the plasmon at 16.11 eV.", "For light polarised along c, the ε₂ of the transitions between bands is already over 1 at 0.3 eV, the lowest energy that is looked at, so no onset is given. A clear window, in which it stays under 1 just above the plasmon, is looked for only where the plasmon lies under 5 eV.", "The absorption of a small sphere of it in water has no strong, clear peak between 0.5 and 5 eV, but rises to 55 μm² per μm³ by 5 eV. The sphere's plasmon needs ε₁ near −3.5 and a small ε₂.", "From 4.47 eV to 5.11 eV, ε₁ is negative for one polarisation and positive for another, and that is the widest of several such stretches. But to count as hyperbolic it has to be larger in size than ε₂ in both, and no such range is 0.05 eV wide. Within that stretch it comes nearest at 4.58 eV, where ε is 0.39 + 7.4i across c and −0.40 + 8.0i along c."]}, "run_times": {"this_property": ["r²SCAN single point with independent-particle optics (13 atoms, 375 k-points, 213 bands, k·p interpolation between the k-points): 4.6 min on 4 vCPUs (Intel Xeon)."]}}